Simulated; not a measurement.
{"formula": "Ba6Te3Se2S", "space_group": "C2/m", "property": "refractive index and optical absorption", "method": {"name": "r²SCAN+rVV10 by independent particles, moved to HSE06's gap, without excitons, local fields, phonons or spin–orbit coupling", "program": "dft", "known_error": "In our tests on 54 crystals with direct gaps over 1.2 eV, it missed the refractive index measured below the gap by 3% on average, while Abbe numbers were about a quarter too high, and absorption near the edge was often only half the measured."}, "notes": ["If p, d or f levels of Te form a band edge, spin–orbit coupling mixes them, which can brighten a weak or forbidden transition, though not one that parity forbids, and can shrink the spread between polarisations.", "The onsets share the error of HSE06's gap. In our tests on 150 semiconductors to which it gave 1 to 4 eV, HSE06 missed the measured gap by 0.3 eV on average, and was up to about 1 eV too narrow in ionic ones.", "Coordinates of k are in the reciprocal axes of the conventional cell.", "The remaining notes are on the crystal's structure and ground state.", "The gap in r²SCAN+rVV10 is typically 20 to 30% too narrow, by our tests.", "With spin–orbit coupling a gap in r²SCAN+rVV10 is usually too narrow, so it needn't be nearer the real one than the gap without."], "caution": "Some of these results are doubtful; see the notes after them.", "structure": {"cell": {"a": 20.895, "b": 4.782, "c": 9.597, "beta": 103.52}, "sites": [["Ba", "4i", 0.1607, 0, 0.5899], ["Ba", "4i", 0.1699, 0, 0.0751], ["Ba", "4i", 0.4974, 0, 0.2642], ["Te", "2a", 0, 0, 0], ["Te", "4i", 0.3324, 0, 0.6659], ["Se", "4i", 0.334, 0, 0.1678], ["S", "2c", 0, 0, 0.5]], "relaxed_in": "r²SCAN+rVV10", "starting_structure": "a calculated one from the Alexandria database"}, "values": {"refractive_index_at_long_wavelengths": 2.27, "electronic_permittivity": 5.13, "refractive_index_at_589_nm": 2.44, "birefringence_at_long_wavelengths": 0.007, "birefringence_at_589_nm": 0.002, "abbe_number": null, "onset_of_direct_absorption_at_1_per_μm_eV": 2.7, "onset_above_band_gap_eV": 0.34, "onset_of_direct_absorption_at_10_per_μm_eV": 2.98, "direct_absorption_at_589_nm_per_μm": 0, "efficiency_of_an_ideal_solar_cell_0.5_μm_thick_by_direct_absorption_percent": 7.6}, "ground_state": {"method": "r²SCAN+rVV10", "program": "dft", "energy_above_hull_meV_per_atom": 21, "magnetic_order": "none"}, "notes_on_the_results": {"notes": ["Every transition is moved up by 0.44 eV, which makes the least direct gap 2.48 eV, as in HSE06. The band gap in HSE06 is 2.37 eV, and without phonons nothing is absorbed between the two.", "The transition across r²SCAN+rVV10's least direct gap, at a point near k = (0.67, 0, 0), is forbidden or nearly so: its Kane energy 2|p|²/m is under 0.01 eV. The first transition at that point whose mean Kane energy is 1 eV or more lies 0.25 eV higher.", "Some polarisation reaches 1 per μm at 2.69 eV, and at 2.83 eV all of them do, a spread of 0.13 eV. The first polarisation lies along b and the last at 35° from c, 90° apart.", "Up to 9 eV, the mean ε₂, smoothed by 0.1 eV, has a peak of 7.8 at 6.2 eV.", "The mean index rises by 0.2051 from 656 to 486 nm, for an Abbe number of 7.0, which doesn't count, since the crystal absorbs at or near those wavelengths.", "Sunlight (AM1.5G) offers 8.0 mA/cm² above the band gap of 2.37 eV, of which a film 500 nm thick on a mirror, with no reflection at its front, absorbs 4.0 by direct transitions. With only the radiative loss of a perfect absorber with that gap, a film's efficiency would be 7.6%.", "Spin–orbit coupling, which is left out, narrows the least direct gap by 0.18 eV, and may move the onsets by as much."]}, "run_times": {"this_property": ["HSE06 single point with band energies (12 atoms, 30 k-points, bands at 6 k-points): 34 s on 32 vCPUs (Intel Xeon).", "r²SCAN+rVV10 single point with independent-particle optics, 2 runs (12 atoms, 36 k-points): 51 s (1 k-point for the optics, 56 empty bands) and 23 min (109 empty bands, k·p interpolation between the k-points) on 4 vCPUs (AMD EPYC).", "Together these used 1.9 vCPU-hours."]}}